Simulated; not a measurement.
{"formula": "Zn2NiAsO6", "space_group": "C2/c", "property": "refractive index and optical absorption", "method": {"name": "r²SCAN+U by independent particles, moved to HSE06's gap, without excitons, local fields, phonons or spin–orbit coupling", "program": "dft", "known_error": "We have no test on magnets, and in our tests on 54 other crystals with direct gaps over 1.2 eV, it missed the refractive index measured below the gap by 3% on average."}, "notes": ["The onsets share the error of HSE06's gap. In our tests on 44 magnetic insulators of 3d metals, HSE06 missed the measured gap, mostly an edge of absorption, by 0.7 eV on average, and was usually too wide.", "The remaining notes are on the crystal's structure and ground state.", "In our tests on oxides, the gap in r²SCAN with a U missed measured ones by 0.5 eV on average, and was about as often too wide as too narrow.", "r²SCAN+U can choose the wrong magnetic order, or give one to a crystal that really has none."], "caution": "Some of these results are doubtful; see the notes after them.", "values": {"refractive_index_at_long_wavelengths": 2.15, "electronic_permittivity": 4.61, "refractive_index_at_589_nm": 2.29, "refractive_index_at_589_nm_by_polarisation": {"at 36° from a": 2.03, "at 31° from c": 2.34, "along b": 2.47}, "birefringence_at_long_wavelengths": 0.314, "birefringence_at_589_nm": 0.431, "abbe_number": null, "onset_of_direct_absorption_at_1_per_μm_eV": 2.73, "onset_above_band_gap_eV": 0.1, "onset_of_direct_absorption_at_10_per_μm_eV": 2.82, "direct_absorption_at_589_nm_per_μm": 0, "efficiency_of_an_ideal_solar_cell_0.5_μm_thick_by_direct_absorption_percent": 8.1}, "structure": {"cell": {"a": 9.446, "b": 8.492, "c": 5.14, "beta": 94.99}, "sites": [["Zn", "8f", 0.1855, 0.0987, 0.291], ["Ni", "4e", 0, 0.4162, 0.25], ["As", "4e", 0, 0.7582, 0.25], ["O", "8f", 0.0992, 0.2629, 0.0743], ["O", "8f", 0.1063, 0.4137, 0.6253], ["O", "8f", 0.1262, 0.1065, 0.6457]], "relaxed_in": "r²SCAN+U (U = 2.4 eV on Ni)", "starting_structure": "a calculated one from the Alexandria database"}, "ground_state": {"method": "r²SCAN+U", "program": "dft", "energy_above_hull_meV_per_atom": 18, "magnetic_order": "antiferromagnetic"}, "notes_on_the_results": {"notes": ["Every transition is moved up by 1.55 eV, which makes the least direct gap 2.67 eV, as in HSE06. The band gap in HSE06 is 2.63 eV, and without phonons nothing is absorbed between the two.", "The transition across r²SCAN+U's least direct gap is forbidden or nearly so: its Kane energy 2|p|²/m is under 0.01 eV. No transition at that point up to 3.0 eV higher has a mean Kane energy of 1 eV.", "The polarisations' onsets lie close together: their spread, from where one reaches 1 per μm to where all do, is 0.03 eV.", "Up to 10 eV, the mean ε₂, smoothed, has peaks of 1.4 at 2.9 eV, 4.3 at 3.5 eV and 3.9 at 5.3 eV.", "The mean index rises by 0.1783 from 656 to 486 nm, for an Abbe number of 7.2, which doesn't count, since the crystal absorbs at or near those wavelengths.", "Sunlight (AM1.5G) offers 4.7 mA/cm² above the band gap of 2.63 eV, of which a film 500 nm thick on a mirror, with no reflection at its front, absorbs 3.8. With only the radiative loss of a perfect absorber with that gap, a film's efficiency would be 8.1%. That is as uncertain as the absorption near the edge.", "The shift exceeds the gap that it corrects, so the strength of the absorption near the edge is uncertain. Where that absorption is strong, the index is uncertain too, even at long wavelengths. In a magnet one shift for all transitions is crude, and those within an ion's own shell, which colour many such crystals, are missing."]}, "run_times": {"this_property": ["HSE06 single point with band energies (40 atoms, 16 k-points, bands at 5 k-points, spin-polarised): 1.9 min on 16 vCPUs (AMD EPYC).", "r²SCAN+U single point with independent-particle optics, 2 runs (40 atoms, 90 k-points, spin-polarised): 76 s (1 k-point for the optics, 69 empty bands) and 44 min (119 empty bands) on 16 vCPUs (AMD EPYC).", "Together these used 13 vCPU-hours."]}}